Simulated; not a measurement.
{"material": "amorphous Hf₄₆La₃₉Ta₁₅ oxide", "family": "optical oxide films and glasses", "design": {"base": "Hf", "second": "Ta", "second_percent": 15, "third": "La", "third_percent": 39, "fourth": null, "fourth_percent": 0}, "nominal_atomic_percent": {"Hf": 15.97, "La": 13.54, "O": 65.28, "Ta": 5.21}, "method": "One cell of this glass, which learned potentials quenched from the melt and DFT then relaxed. One cell's values scatter about the glass's. Springs kept the hot anions from pairing. So fast a quench leaves more disorder than a real glass has, and the composition may really crystallise or unmix. VASP then calculated the cells in r²SCAN+rVV10 at one k-point, without spin. A cell counts as relaxed if no force is over 0.15 eV/Å. A learned potential proposes how the ions follow a strain or a field, and directions in which it slides are pinned. That can leave one cell's modulus a fifth too high. The moduli are Voigt's averages, an upper bound. Neighbours are counted within 1.32 times the cation's usual distance to its three nearest anions, and their means are over the cations. The mean bond length averages each kind of bond's median. The formation energy is from the elements' crystals and molecules, whose runs had their own cutoff and k-meshes, with no correction. The electrons' responses are plain r²SCAN's. The spectrum is of independent electrons on a finer mesh, with the empty bands raised by HSE06's shift. Tauc's line is fitted where α is 30,000 to 200,000 per cm, and no gap is given where it ends well below the cells' lowest transitions. The index is at 633 nm, from ε∞ in a finite field, with that spectrum's dispersion.", "check_against_measurements": {"summary": "Against measurements on dense films and bulk glasses of oxides and oxynitrides, this method's mean error, and its root-mean-square error in a change, were: density 1% low and 5% (45 cases); Young's modulus 18% low and 21% (29 cases); index 1% high and 3% (34 cases); dielectric constant κ 3% low and 37% (76 cases); Tauc gap 13% low and 23% (31 cases, and 1 with no value). Over amorphous materials of all sorts, they were 1% high and 2% for 50 bond lengths, and 1% high and 13% for 53 coordination numbers. No formation energy or thermal conductivity was compared.", "properties": {"density": {"bar": "met", "least_change_taken_as_resolved": "12%"}, "Young's modulus": {"bar": "missed, with an error in a change of 21% (23% among films), against a bar of 11% and 64% for predicting no change", "least_change_taken_as_resolved": "26%"}, "refractive index": {"bar": "missed, with an error in a change of 4.1% among films, against a bar of 3.5% and 19% for predicting no change", "least_change_taken_as_resolved": "7%"}, "dielectric constant κ": {"bar": "missed, with an error in a change of 37% (45% among films), against a bar of 15% and 90% for predicting no change", "least_change_taken_as_resolved": "57%"}, "Tauc gap": {"bar": "missed, with an error in a change of 23%, against a bar of 9% and 39% for predicting no change", "least_change_taken_as_resolved": "26%"}, "mean bond length": {"bar": "missed, with an error in a change of 2.7% among films, against a bar of 2% and 22% for predicting no change", "least_change_taken_as_resolved": "4%"}, "mean coordination number": {"bar": "missed, with an error in a change of 13% (15% among films), against a bar of 10% and 69% for predicting no change", "least_change_taken_as_resolved": "17%"}}}, "known_limit": "In the comparison with measurements, five of nine films with much La or Zr had a calculated κ of 1.6 to 1.8 times the measured one, though two of LaLuO₃ had a third too little. So a rise in κ that comes from adding either may not be real.", "atoms_in_the_cell": {"Hf": 16, "La": 13, "O": 64, "Ta": 5}, "density_g_per_cm3": 8.134, "youngs_modulus_gpa": 111.703, "mean_coordination": 6.647, "mean_bond_length_angstrom": 2.249, "formation_energy_ev_per_atom": -3.673, "bulk_modulus_gpa": 117.725, "shear_modulus_gpa": 41.623, "failures": [], "structure_from_the_learned_potential": {"cubic_cell_side_angstrom": 11.079, "positions_angstrom": {"Hf": [[1.998, 4.998, 4.99], [2.992, 7.312, 8.472], [6.347, 3.916, 0.683], [4.807, 7.036, 5.342], [2.637, 3.448, 7.899], [3.202, 10.964, 8.578], [1.216, 1.472, 10.841], [3.253, 8.491, 2.979], [4.852, 3.336, 4.458], [7.492, 4.843, 5.694], [6.018, 2.234, 8.305], [9.916, 2.341, 1.333], [0.596, 0.883, 6.261], [6.902, 7.924, 1.79], [5.879, 5.355, 8.58], [8.372, 0.009, 7.166]], "La": [[4.646, 10.671, 5.702], [9.184, 5.957, 10.891], [10.061, 6.434, 3.526], [2.111, 1.482, 3.149], [10.988, 6.098, 7.664], [6.331, 8.857, 8.71], [7.146, 1.223, 3.361], [7.399, 0.301, 10.758], [10.628, 9.371, 9.214], [1.984, 4.838, 0.004], [10.252, 10.196, 2.674], [1.11, 8.846, 5.575], [9.846, 2.946, 8.426]], "O": [[3.046, 1.221, 0.892], [0.724, 10.937, 4.395], [4.033, 1.57, 7.854], [0.686, 6.585, 5.32], [10.422, 10.615, 7.153], [8.673, 0.656, 1.542], [7.979, 6.84, 4.875], [5.813, 0.168, 1.542], [4.883, 7.004, 9.2], [0.287, 6.35, 1.174], [9.833, 8.735, 4.561], [3.304, 4.088, 3.249], [3.399, 6.569, 6.647], [3.438, 8.79, 4.967], [9.449, 4.523, 6.391], [6.212, 0.102, 7.589], [8.009, 1.573, 8.483], [1.178, 4.375, 6.739], [2.374, 5.355, 8.788], [3.044, 9.138, 0.902], [5.545, 5.356, 4.313], [4.647, 3.872, 8.538], [6.262, 5.869, 1.663], [8.761, 4.418, 4.036], [1.788, 7.463, 10.22], [1.2, 8.425, 2.86], [3.95, 9.197, 8.011], [10.287, 1.63, 10.463], [8.167, 9.003, 6.925], [10.938, 9.108, 0.542], [7.13, 3.932, 7.673], [0.951, 2.43, 4.965], [4.323, 4.535, 0.806], [6.743, 8.841, 0.07], [5.964, 8.692, 5.558], [2.309, 10.866, 6.688], [3.016, 6.692, 1.562], [4.556, 1.397, 4.301], [5.974, 3.126, 2.517], [8.447, 3.61, 0.874], [8.749, 7.264, 1.76], [9.683, 2.081, 3.408], [3.514, 3.752, 5.92], [3.583, 10.493, 2.899], [0.473, 0.69, 1.604], [6.995, 5.222, 10.205], [9.585, 7.33, 9.134], [1.637, 10.866, 9.782], [10.663, 4.725, 9.598], [6.162, 2.388, 10.31], [1.166, 8.132, 7.789], [8.406, 10.157, 9.127], [0.691, 3.146, 1.103], [4.649, 10.735, 10.142], [1.065, 2.005, 7.851], [6.671, 3.012, 5.286], [5.121, 7.67, 2.932], [9.748, 1.866, 6.171], [7.5, 9.31, 3.163], [2.285, 2.864, 9.896], [3.22, 6.453, 4.024], [6.225, 6.21, 6.762], [7.76, 10.901, 5.216], [0.331, 4.498, 3.872]], "Ta": [[7.924, 8.754, 5.044], [10.171, 3.298, 4.817], [4.112, 10.795, 0.93], [4.41, 5.65, 2.41], [1.263, 7.943, 0.871]]}}, "structure_relaxed_by_dft": {"cubic_cell_side_angstrom": 11.04, "positions_angstrom": {"Hf": [[1.905, 4.849, 4.955], [2.991, 7.325, 8.481], [6.35, 3.908, 0.705], [4.737, 6.979, 5.361], [2.688, 3.456, 7.883], [3.211, 10.986, 8.512], [1.229, 1.452, 10.735], [3.238, 8.425, 2.961], [4.861, 3.291, 4.511], [7.456, 4.89, 5.833], [6.067, 2.338, 7.966], [9.897, 2.29, 1.288], [0.644, 0.912, 6.212], [6.815, 7.875, 1.772], [5.917, 5.397, 8.664], [8.398, 0.044, 7.087]], "La": [[4.611, 10.604, 5.637], [9.189, 5.958, 10.87], [9.969, 6.41, 3.548], [2.089, 1.488, 3.074], [10.991, 6.094, 7.649], [6.305, 8.86, 8.65], [7.084, 1.088, 3.233], [7.314, 0.47, 10.574], [10.589, 9.354, 9.186], [1.979, 4.804, 0.016], [10.189, 10.153, 2.626], [1.069, 8.81, 5.542], [9.858, 2.999, 8.373]], "O": [[3.023, 1.148, 0.858], [0.736, 10.938, 4.348], [4.065, 1.609, 7.761], [0.661, 6.512, 5.282], [10.442, 10.563, 7.075], [8.628, 0.624, 1.422], [7.957, 6.791, 4.919], [5.8, 0.234, 1.443], [4.866, 7.034, 9.22], [0.263, 6.279, 1.23], [9.767, 8.685, 4.504], [3.277, 3.964, 3.275], [3.337, 6.577, 6.672], [3.379, 8.706, 4.946], [9.496, 4.551, 6.292], [6.226, 0.146, 7.479], [8.004, 1.654, 8.314], [1.172, 4.339, 6.78], [2.445, 5.338, 8.796], [2.992, 9.066, 0.884], [5.534, 5.28, 4.401], [4.721, 3.926, 8.335], [6.212, 5.817, 1.762], [8.462, 4.186, 4.11], [1.721, 7.41, 10.18], [1.17, 8.39, 2.864], [3.938, 9.2, 7.961], [10.258, 1.635, 10.358], [8.143, 8.998, 6.887], [10.838, 9.019, 0.542], [7.412, 4.215, 7.858], [0.988, 2.502, 4.943], [4.311, 4.455, 0.846], [6.618, 8.811, 0.072], [5.927, 8.633, 5.546], [2.341, 10.852, 6.601], [3.005, 6.629, 1.58], [4.666, 1.352, 4.25], [6.01, 3.129, 2.624], [8.452, 3.604, 0.892], [8.681, 7.261, 1.77], [9.654, 1.981, 3.338], [3.442, 3.707, 5.887], [3.676, 10.403, 2.87], [0.465, 0.639, 1.523], [6.939, 5.35, 10.367], [9.533, 7.305, 9.082], [1.649, 10.79, 9.713], [10.712, 4.715, 9.625], [6.213, 2.557, 10.16], [1.152, 8.141, 7.768], [8.398, 10.21, 9.056], [0.741, 3.067, 1.101], [4.652, 10.723, 10.047], [1.107, 1.96, 7.861], [6.371, 3.017, 5.896], [5.083, 7.586, 2.998], [9.72, 1.836, 6.128], [7.383, 9.285, 3.142], [2.388, 2.821, 9.868], [3.184, 6.32, 4.043], [6.166, 6.262, 6.825], [7.776, 10.857, 5.14], [0.186, 4.45, 3.794]], "Ta": [[7.855, 8.732, 5.022], [10.028, 3.247, 4.751], [4.108, 10.699, 0.877], [4.378, 5.562, 2.457], [1.224, 7.876, 0.889]]}}, "run_times": ["melt and quench on the learned potential PET-MAD-S 1.6 (with VASP's single points, to correct its pressure), 6 runs (98 to 103 atoms): 4,808 to 5,648 s each on 4 vCPUs (Intel Xeon).", "r²SCAN+rVV10 relaxation in VASP, 6 runs (98 to 103 atoms): 668 to 6,253 s each on 16 vCPUs (AMD EPYC).", "r²SCAN response to a field in VASP, 4 runs (98 to 101 atoms): 3,269 to 5,103 s each on 16 vCPUs (AMD EPYC).", "r²SCAN+rVV10 force constants in VASP, 4 runs (98 to 101 atoms): 1,169 to 1,906 s each on 16 vCPUs (AMD EPYC, Intel Xeon).", "r²SCAN+rVV10 elastic constants in VASP, 6 runs (98 to 103 atoms): 1,565 to 2,874 s each on 16 vCPUs (AMD EPYC, Intel Xeon).", "HSE06 levels in VASP, 4 runs (98 to 101 atoms): 478 to 561 s each on 16 vCPUs (AMD EPYC).", "r²SCAN optical spectrum in VASP, 4 runs (98 to 101 atoms): 991 to 1,657 s each on 16 vCPUs (AMD EPYC, Intel Xeon).", "r²SCAN response to a field in VASP (again, by damped steps, as the Born charges had missed their sum rule) (98 atoms): 5,458 s on 16 vCPUs (AMD EPYC)."]}